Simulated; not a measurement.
{"formula": "RbNd2CuS4", "space_group": "Cmcm", "property": "band gap under pressure", "method": {"name": "r²SCAN, from cells of slightly less and more volume with the shape and atoms relaxed, at 0 K", "program": "our DFT code", "known_error": "In our tests of r²SCAN on nine mostly stiff crystals without moments, the gap's dE/d ln V was on average 1.0 eV from the measured one and its dE/dP 7 meV per GPa, though a soft crystal's error per GPa can be many times that; none of those tests used our PAW files with 4f in the core."}, "notes": ["With 4f held in the core, the band edges are those of the other electrons, and the real crystal may have a 4f level between them.", "The remaining notes are on the crystal's structure and ground state.", "Nd is calculated as trivalent, with its 4f electrons held in the core, so their moment and levels are left out. Its PAW file is pslibrary's, regenerated with an added f projector that was set by agreement with VASP.", "r²SCAN puts Cu's and Ag's filled d levels too high, so such a compound's gap is typically 0.6 to 1.1 eV too narrow, and can close."], "values": {"gap_slope_with_pressure_meV_per_GPa": -42.9, "gap_slope_with_log_volume_eV": 2.27, "least_direct_gap_slope_with_log_volume_eV": 1.85, "hydrostatic_bulk_modulus_GPa": 52.8}, "structure": {"cell": {"a": 4.088, "b": 14.112, "c": 14.05}, "sites": [["Rb", "4c", 0, 0.1054, 0.25], ["Nd", "8f", 0, 0.3653, 0.0612], ["Cu", "4c", 0, 0.8347, 0.25], ["S", "4a", 0, 0, 0], ["S", "4c", 0, 0.4234, 0.25], ["S", "8f", 0, 0.2606, 0.6135]], "relaxed_in": "r²SCAN", "starting_structure": "a measured one from the Crystallography Open Database"}, "ground_state": {"method": "r²SCAN", "program": "our DFT code", "energy_above_hull_meV_per_atom": 0, "band_gap_eV": 1.08, "magnetic_order_without_4f_moments": "none"}, "notes_on_the_results": {"notes": ["With 2% less and more volume (steps of 0.02 in ln V), and the shape and atoms relaxed, the pressure changes by +1.11 and −1.01 GPa, which is a bulk modulus of 52.8 GPa. Each 1% of volume changes a by 0.30%, b by 0.38% and c by 0.31%.", "The r²SCAN gap changes by −45 meV when squeezed and by +46 meV when stretched, so dE/d ln V is 2.27 eV and dE/dP is −42.9 meV per GPa.", "The least direct gap changes by −36 meV when squeezed and by +38 meV when stretched, so its dE/d ln V is 1.85 eV and its dE/dP is −34.9 meV per GPa."]}, "run_times": {"this_property": ["Our DFT code, r²SCAN relaxation in a fixed cell, 6 runs (16 atoms, 96 k-points): from 18 s (3 steps) to 21 s (4 steps) on 16 vCPUs (AMD EPYC), summing to 2.0 min.", "Our DFT code, r²SCAN single point with band energies (16 atoms, 24 k-points, bands at 31 k-points): 22 s on 4 vCPUs (AMD EPYC).", "Our DFT code, r²SCAN single point with band energies, 2 runs (16 atoms, 24 k-points, bands at 32 k-points): 11 to 14 s each on 16 vCPUs (AMD EPYC).", "Together these used 40 vCPU-minutes."]}}